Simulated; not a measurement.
{"formula": "La2PtCu3Ge4", "space_group": "P-4m2", "property": "plasma frequency and Fermi velocity", "method": {"name": "r²SCAN", "program": "The DFT code and BoltzTraP2 26.3.1", "known_error": "In our tests on 28 metals, its plasma frequencies missed the measured ones by 13% in the median and were mostly too high, most of all in the magnets Fe and FeSn, at 1.7 and 2.6 times the measured."}, "notes": ["BoltzTraP2 interpolated the bands from 4720 irreducible k-points. The sums over the Fermi surface are at 300 K, without spin–orbit coupling. The plasma frequency is Drude's, unscreened. All electrons are taken to have one mean free path λ, which isn't calculated. Correlations that make electrons heavier are left out."], "structure": {"cell": {"a": 4.292, "c": 10.023}, "sites": [["La", "2g", 0, 0.5, 0.2519], ["Pt", "1a", 0, 0, 0], ["Cu", "1b", 0.5, 0.5, 0], ["Cu", "2g", 0, 0.5, 0.6242], ["Ge", "1c", 0.5, 0.5, 0.5], ["Ge", "1d", 0, 0, 0.5], ["Ge", "2g", 0, 0.5, 0.8681]], "relaxed_in": "r²SCAN", "starting_structure": "a calculated one from the Alexandria database"}, "values": {"plasma_frequency_eV": 4.18, "rms_fermi_velocity_1e5_m_per_s": 5.84, "resistivity_times_mean_free_path_1e-16_ohm_m2": 17.7, "lowest_plasma_frequency_eV": 3.5, "highest_plasma_frequency_eV": 4.48, "resistivity_times_mean_free_path_along_best_axis_1e-16_ohm_m2": 15.3, "resistivity_times_mean_free_path_along_worst_axis_1e-16_ohm_m2": 25.7}, "ground_state": {"method": "r²SCAN", "program": "dft", "energy_above_hull_meV_per_atom": 45, "magnetic_order": "none"}, "notes_on_the_results": {"notes": ["The plasma frequency is 4.48 eV in the ab plane and 3.50 along c, with a root mean square of 4.18. On their own k-mesh, these sums have 0.36 states per eV and atom at the Fermi level.", "The resistivity times λ is 15.3 × 10⁻¹⁶ Ω m² in the ab plane and 25.7 along c, with a harmonic mean of 17.7."]}, "run_times": {"this_property": ["r²SCAN single point with band energies (10 atoms, 256 k-points, bands at 50 k-points): 32 s on 4 vCPUs (AMD EPYC).", "r²SCAN single point with band energies, 14 runs (10 atoms, 256 k-points): from 14 s (bands at 126 k-points) to 56 s (bands at 1,180 k-points) on 16 vCPUs (AMD EPYC), summing to 9.4 min.", "BoltzTraP2, band interpolation and Boltzmann transport, 5 runs (10 atoms): from 4 s (4 bands, 50 irreducible k-points) to 26 s (5 bands, 1,771 irreducible k-points) on 4 vCPUs (AMD EPYC), summing to 52 s.", "BoltzTraP2, band interpolation and Boltzmann transport (10 atoms, 5 bands, 4,720 irreducible k-points): 1.9 min on 32 vCPUs (AMD EPYC).", "Together these used 3.6 vCPU-hours."]}}